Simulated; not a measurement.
{"material": "amorphous SiO₂/largely crystalline HfO₂ with an oxide layer of 50% Lu and 50% Nb", "family": "dipole layers between amorphous silica and largely crystalline hafnia", "design": {"dopant": "Nb", "codopant": "Lu", "share": 50}, "added_cations_1e14_per_cm2": {"Lu": 3.63, "Nb": 3.63}, "method": "Learned potentials made this structure. NEP89 quenched the two films, and PET-MAD relaxed them, and then, with every mass set to 25 u, melted the middle of the stack at 5000 K, held it at 3200 K for 4.5 ps, cooled it to 1400 K in 9 ps and then to 100 K, and relaxed it. r²SCAN at 500 eV (PAW, Γ point, dipole correction) then relaxed it for up to 12 steps, towards 0.12 eV/Å. Atoms tagged 0 stayed where the potentials put them, and those tagged 2 moved as one body. The undoped stacks' and crystalline oxides' values were calculated beforehand in the DFT code, with the same PAW files. A threshold shift is the vacuum step of a blank, which is the same stack with a layer of HfO₂, less this stack's.", "check_against_measurements": "This method missed its check: for six elements, differences between mean shifts were 0.32 V off, where 0.25 was allowed and predicting no change gives 0.44. That supports a large change's direction, and not its size. The other quantities are unchecked. No measured shift was compared for Lu. No measured shift was compared for Nb.", "limits": "There is no silicon channel, gate metal or fixed charge, and the layer was put at the interface by hand. The potentials have no explicit long-range electrostatics. PET-MAD's energies favour large dipoles more than r²SCAN's do, so it probably exaggerates differences between layers. The slab's free faces can set its gap. The melt's height is fixed by an assumed volume for each oxide, which the added thickness mostly repeats.", "note": "This is one small glass. Its step scatters from glass to glass by 0.6 to 1.2 V, depending on the layer, so only the mean of many is a prediction. A state's shares are as the DFT code divides it among the atoms, and another division would give other shares.", "zero_of_the_shifts": "The blank only adds HfO₂ to HfO₂, which should shift nothing, yet its vacuum step lies 0.26 ± 0.05 V from that of the stack with no layer, for an unknown cause. So the zero of these shifts is unsure by about that much, and those from the blank were mostly more negative than the measured ones.", "threshold_shift_of_all_cells_V": {"mean": 0.104, "standard_error": 0.074, "cells": 128, "mean_from_the_stack_with_no_layer": 0.369}, "r2SCAN": {"vacuum_step_hafnia_less_silica_eV": -1.461, "slab_gap_eV": 3.818, "highest_filled_state_shares": {"O": 0.9, "Si": 0.01, "Hf": 0.0, "Nb": 0.01, "Lu": 0.07}, "lowest_empty_state_shares": {"O": 0.34, "Si": 0.01, "Hf": 0.12, "Nb": 0.53, "Lu": 0.01}, "threshold_shift_V": 0.122, "largest_force_left_eV_per_angstrom": 1.768, "dopants": {"Lu": {"effective_coordination_number": 5.08, "oxygen_bond_angstrom": 2.172, "share_of_its_oxygens_on_Si": 0.47, "share_of_its_oxygens_on_Hf": 0.47}, "Nb": {"effective_coordination_number": 4.69, "oxygen_bond_angstrom": 1.934, "share_of_its_oxygens_on_Si": 0.32, "share_of_its_oxygens_on_Hf": 0.53}}, "Si_O_Si_bridges": 41, "oxygens_on_one_Si": 14, "O_O_bonds": 0}, "structure_from_the_learned_potentials": {"cell_angstrom": [10.5, 10.5, 30.0], "elements": "O Si O O O O Si O O O Si O O O Si O O Si O Si O Si O O O Si O Si Si O Si Si O O O O Si O O O O O Si O O O O O Si Si Si Si O O O O O O O O Si O O Si Si Si O O Si O Si O Hf O O O Hf Hf Hf O O O Hf Hf O O O Hf Hf O O Hf O O O O Hf O O Hf Hf Hf O O O O O O Hf O Hf O O O O O Hf O Hf Hf O Hf O Hf O O O O O O Hf O Hf O O O O O Hf Hf O O O O O O Nb Lu O O O Nb O Nb O Nb O Lu O O Lu O O O O O Lu O", "tags": "101011110110010110111010100010111101110000100001001010100100000101101100222222211122122112121111122112221122211121212121212121212211221212111211111111111111111111111111", "positions_angstrom": [[3.59, 0.486, 18.536], [9.276, 6.598, 9.039], [1.446, 9.681, 10.84], [2.996, 5.014, 5.322], [7.415, 0.79, 11.701], [7.574, 8.407, 12.07], [2.906, 5.274, 14.192], [9.276, 9.701, 10.642], [1.563, 6.036, 7.053], [8.826, 6.444, 10.615], [0.08, 0.014, 11.214], [9.256, 2.443, 7.606], [2.486, 1.594, 9.046], [7.768, 10.259, 14.651], [8.118, 1.306, 7.495], [6.466, 9.818, 10.139], [9.62, 0.437, 19.393], [5.619, 5.34, 8.593], [3.867, 0.064, 11.582], [3.041, 9.533, 10.646], [7.353, 6.082, 12.808], [3.418, 9.474, 7.576], [2.806, 1.566, 13.364], [8.483, 7.932, 8.52], [1.556, 2.302, 19.906], [4.455, 5.193, 6.025], [5.246, 6.572, 5.662], [1.819, 4.564, 6.389], [0.035, 9.691, 19.861], [4.248, 5.209, 7.683], [3.733, 0.234, 13.202], [1.263, 2.376, 9.812], [8.767, 2.109, 15.347], [1.842, 2.973, 11.195], [0.328, 7.123, 8.985], [5.312, 8.129, 13.696], [7.751, 9.7, 11.179], [4.217, 3.455, 12.116], [0.644, 3.569, 8.894], [4.739, 2.2, 7.739], [10.146, 8.079, 6.611], [4.772, 8.794, 7.0], [8.497, 7.044, 12.138], [6.522, 4.073, 8.074], [7.016, 1.912, 6.461], [3.622, 9.763, 9.179], [6.17, 6.789, 8.121], [5.466, 2.15, 10.383], [5.922, 2.996, 6.983], [5.887, 7.631, 6.747], [6.533, 0.969, 10.246], [8.675, 8.676, 7.095], [10.411, 0.307, 12.782], [8.685, 10.321, 7.144], [0.118, 1.333, 10.247], [0.257, 4.085, 6.286], [2.465, 3.141, 6.91], [9.732, 7.335, 13.103], [2.119, 8.528, 7.429], [7.323, 1.287, 8.91], [10.026, 3.853, 7.74], [3.101, 0.407, 6.843], [5.366, 3.873, 5.723], [5.455, 3.607, 11.102], [0.922, 7.451, 7.492], [7.279, 4.557, 13.261], [6.845, 3.65, 11.946], [9.201, 5.213, 8.14], [2.737, 2.953, 12.519], [5.334, 4.943, 10.154], [3.167, 1.871, 7.591], [7.318, 8.254, 6.257], [9.623, 2.438, 23.148], [8.268, 9.442, 24.609], [3.017, 5.938, 24.619], [8.268, 5.938, 24.61], [9.636, 5.937, 23.142], [6.966, 4.185, 24.248], [9.636, 9.439, 23.14], [6.724, 2.763, 20.689], [5.086, 2.956, 18.204], [1.46, 10.101, 20.431], [1.721, 7.688, 24.249], [6.973, 7.688, 24.24], [8.565, 7.251, 18.872], [8.209, 0.702, 22.659], [5.818, 2.44, 24.677], [2.909, 6.201, 17.479], [4.048, 7.655, 20.376], [2.96, 4.18, 22.668], [0.409, 8.612, 18.663], [1.713, 0.69, 24.256], [6.677, 0.67, 18.672], [7.54, 4.766, 16.751], [4.444, 5.745, 21.033], [5.954, 7.562, 19.594], [6.245, 9.116, 15.173], [0.566, 2.438, 24.678], [5.488, 4.186, 22.864], [1.702, 9.372, 17.326], [8.496, 4.069, 20.46], [4.384, 5.938, 23.146], [0.24, 4.186, 22.866], [5.828, 5.943, 24.668], [6.998, 7.716, 16.302], [3.179, 4.642, 19.056], [2.972, 7.69, 22.664], [5.487, 0.692, 22.864], [4.371, 2.44, 23.155], [9.377, 2.358, 21.148], [7.836, 1.072, 20.397], [0.987, 6.01, 17.828], [5.829, 9.437, 24.67], [6.938, 5.024, 19.493], [5.498, 7.69, 22.852], [0.896, 0.823, 17.59], [6.966, 0.691, 24.247], [9.148, 5.993, 21.029], [4.383, 9.44, 23.148], [6.879, 6.544, 17.899], [3.009, 2.441, 24.637], [0.053, 6.498, 19.452], [8.21, 4.179, 22.66], [5.208, 3.996, 19.914], [0.576, 5.942, 24.673], [10.021, 5.571, 15.581], [3.017, 9.441, 24.62], [3.98, 2.603, 20.957], [0.24, 0.692, 22.865], [2.958, 0.702, 22.669], [2.046, 4.27, 20.596], [10.475, 3.315, 17.024], [1.715, 4.185, 24.255], [8.26, 2.44, 24.628], [5.025, 5.85, 17.54], [0.25, 7.689, 22.855], [4.158, 9.551, 21.017], [8.223, 7.69, 22.655], [3.024, 0.784, 20.47], [7.737, 7.898, 20.636], [9.669, 8.852, 20.92], [0.576, 9.436, 24.671], [2.318, 7.773, 16.274], [6.203, 3.988, 14.345], [3.108, 7.872, 18.692], [0.042, 4.324, 19.676], [5.258, 0.992, 17.641], [9.797, 0.354, 14.762], [2.944, 9.373, 13.71], [8.69, 4.084, 13.861], [1.597, 6.237, 20.665], [0.034, 2.247, 18.596], [4.189, 5.8, 13.328], [9.079, 4.036, 15.858], [3.3, 4.983, 15.734], [3.687, 7.658, 13.057], [0.315, 9.329, 15.834], [0.325, 7.36, 14.89], [5.19, 0.363, 13.862], [5.104, 9.909, 16.558], [5.385, 4.077, 16.323], [2.127, 4.024, 13.564], [7.2, 9.72, 20.782], [8.665, 2.655, 18.829], [5.752, 1.948, 16.006], [3.454, 8.024, 11.229], [6.843, 1.747, 14.178], [2.064, 6.67, 13.888]]}, "structure_after_r2SCAN": {"cell_angstrom": [10.5, 10.5, 30.0], "elements": "O Si O O O O Si O O O Si O O O Si O O Si O Si O Si O O O Si O Si Si O Si Si O O O O Si O O O O O Si O O O O O Si Si Si Si O O O O O O O O Si O O Si Si Si O O Si O Si O Hf O O O Hf Hf Hf O O O Hf Hf O O O Hf Hf O O Hf O O O O Hf O O Hf Hf Hf O O O O O O Hf O Hf O O O O O Hf O Hf Hf O Hf O Hf O O O O O O Hf O Hf O O O O O Hf Hf O O O O O O Nb Lu O O O Nb O Nb O Nb O Lu O O Lu O O O O O Lu O", "tags": "101011110110010110111010100010111101110000100001001010100100000101101100222222211122122112121111122112221122211121212121212121212211221212111211111111111111111111111111", "positions_angstrom": [[3.631, 0.433, 18.02], [9.276, 6.598, 9.039], [1.438, 9.746, 10.768], [2.996, 5.014, 5.322], [7.487, 0.825, 11.692], [7.535, 8.364, 12.117], [2.757, 5.278, 14.016], [9.282, 9.64, 10.744], [1.563, 6.036, 7.053], [8.853, 6.465, 10.626], [0.079, 0.054, 11.166], [9.256, 2.443, 7.606], [2.486, 1.594, 9.046], [8.082, 10.238, 14.362], [8.118, 1.306, 7.495], [6.475, 9.833, 10.204], [9.656, 0.629, 18.863], [5.619, 5.34, 8.593], [3.846, 0.206, 11.511], [3.034, 9.597, 10.655], [7.595, 5.985, 12.911], [3.418, 9.474, 7.576], [3.071, 1.709, 13.441], [8.483, 7.932, 8.52], [1.706, 2.502, 19.411], [4.455, 5.193, 6.025], [5.246, 6.572, 5.662], [1.819, 4.564, 6.389], [0.099, 9.908, 19.409], [4.248, 5.209, 7.683], [3.914, 0.346, 13.138], [1.21, 2.318, 9.774], [8.954, 1.864, 15.555], [1.726, 2.771, 11.221], [0.328, 7.123, 8.985], [5.252, 8.061, 13.58], [7.754, 9.685, 11.245], [4.105, 3.58, 11.909], [0.644, 3.569, 8.894], [4.739, 2.2, 7.739], [10.146, 8.079, 6.611], [4.772, 8.794, 7.0], [8.568, 7.047, 12.161], [6.522, 4.073, 8.074], [7.016, 1.912, 6.461], [3.622, 9.763, 9.179], [6.17, 6.789, 8.121], [5.47, 2.139, 10.371], [5.922, 2.996, 6.983], [5.887, 7.631, 6.747], [6.565, 0.983, 10.265], [8.675, 8.676, 7.095], [10.545, 0.479, 12.708], [8.685, 10.321, 7.144], [0.008, 1.284, 10.075], [0.257, 4.085, 6.286], [2.465, 3.141, 6.91], [9.764, 7.454, 13.122], [2.119, 8.528, 7.429], [7.323, 1.287, 8.91], [10.026, 3.853, 7.74], [3.101, 0.407, 6.843], [5.366, 3.873, 5.723], [5.434, 3.629, 11.024], [0.922, 7.451, 7.492], [7.147, 4.486, 13.196], [6.868, 3.717, 11.764], [9.201, 5.213, 8.14], [2.726, 2.96, 12.451], [5.309, 4.991, 10.123], [3.167, 1.871, 7.591], [7.318, 8.254, 6.257], [9.678, 2.618, 22.663], [8.323, 9.622, 24.123], [3.072, 6.117, 24.133], [8.322, 6.117, 24.124], [9.69, 6.116, 22.656], [7.021, 4.365, 23.762], [9.69, 9.619, 22.654], [6.892, 2.897, 20.165], [5.058, 2.978, 17.903], [1.485, 10.404, 20.015], [1.776, 7.867, 23.763], [7.028, 7.868, 23.754], [8.665, 7.376, 18.379], [8.264, 0.882, 22.173], [5.873, 2.62, 24.191], [3.039, 6.353, 17.076], [4.234, 7.844, 19.947], [3.014, 4.36, 22.182], [0.542, 8.774, 18.335], [1.768, 0.87, 23.77], [6.84, 0.838, 18.295], [7.354, 4.711, 16.523], [4.5, 5.918, 20.57], [6.067, 7.739, 19.103], [6.543, 9.067, 14.764], [0.62, 2.618, 24.192], [5.543, 4.365, 22.378], [2.06, 9.4, 17.049], [8.613, 4.246, 19.914], [4.438, 6.118, 22.66], [0.294, 4.365, 22.38], [5.882, 6.123, 24.183], [7.366, 7.638, 15.804], [3.209, 4.834, 18.624], [3.027, 7.87, 22.178], [5.542, 0.872, 22.378], [4.426, 2.619, 22.669], [9.478, 2.53, 20.587], [7.92, 1.157, 20.007], [0.966, 6.479, 17.056], [5.884, 9.616, 24.184], [6.978, 5.223, 19.154], [5.553, 7.869, 22.366], [1.034, 0.874, 17.08], [7.021, 0.87, 23.762], [9.242, 6.185, 20.532], [4.438, 9.619, 22.662], [6.968, 6.577, 17.435], [3.064, 2.621, 24.151], [0.129, 6.696, 18.892], [8.265, 4.359, 22.174], [5.288, 4.102, 19.515], [0.631, 6.121, 24.187], [9.676, 5.262, 15.252], [3.072, 9.621, 24.134], [4.116, 2.711, 20.533], [0.294, 0.872, 22.379], [3.013, 0.881, 22.184], [2.058, 4.514, 20.15], [10.95, 3.396, 16.596], [1.77, 4.365, 23.769], [8.315, 2.62, 24.142], [5.073, 6.034, 17.128], [0.305, 7.868, 22.37], [4.243, 9.755, 20.543], [8.278, 7.87, 22.169], [3.133, 0.946, 19.989], [7.833, 8.044, 20.15], [9.689, 9.134, 20.484], [0.63, 9.615, 24.186], [3.022, 8.021, 15.925], [5.831, 4.08, 14.031], [3.078, 8.015, 18.426], [0.179, 4.567, 19.14], [5.414, 0.99, 17.238], [10.148, 0.282, 14.764], [3.029, 9.606, 13.733], [8.25, 3.54, 13.987], [1.587, 6.432, 20.197], [0.256, 2.33, 18.103], [3.993, 5.875, 13.171], [9.007, 3.753, 15.994], [3.211, 4.936, 15.538], [3.513, 7.779, 13.172], [0.55, 9.133, 15.686], [0.139, 7.105, 15.036], [5.447, 0.341, 13.634], [5.552, 9.862, 16.292], [5.262, 4.1, 16.015], [1.983, 4.027, 13.406], [7.216, 9.846, 20.396], [8.898, 3.092, 18.068], [5.912, 1.99, 15.719], [3.375, 8.127, 11.33], [7.219, 1.72, 14.008], [1.856, 6.648, 13.9]]}, "run_times": ["melt and quench of 2 cells with the learned potential PET-MAD, 64 runs (168 atoms): 2,389 to 7,216 s each on 4 vCPUs (AMD EPYC, Intel Xeon).", "r²SCAN relaxation, 128 runs (168 atoms): 129 to 948 s each on 16 vCPUs (AMD EPYC, Intel Xeon).", "HSE06 single point, 4 runs (168 atoms): 418 to 875 s each on 16 vCPUs (AMD EPYC, Intel Xeon)."]}